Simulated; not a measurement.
{"formula": "C12H20BPSi", "space_group": "P2_1", "property": "electric field gradients and quadrupole couplings", "method": {"name": "r²SCAN+rVV10", "program": "dft", "known_error": "In our tests on 74 crystals, 83 quadrupole couplings of various elements lay typically 10% from the measured ones, and within 25% four times in five, though small ones can be far off."}, "notes": ["The gradients are for atoms at rest. Vzz is the tensor's principal value of largest size. A coupling is the size of eQVzz/h, for the isotope's tabulated quadrupole moment Q (Stone, IAEA, INDC(NDS)-0833, 2021). A site's number counts its element's sites in the structure's order.", "Our tests had no ²H. Where water or a CH₃, NH₃ or NH₄ group turns, a measured coupling is an average, and can be far smaller.", "The remaining notes are on the crystal's structure and ground state.", "In a crystal of molecules, the gap in r²SCAN+rVV10 was typically 35 to 45% narrower than by G₀W₀ in our tests."], "caution": "Some of these results are doubtful; see the notes after them.", "values": {"sites": {"Si": {"Vzz_1e21_V_per_m2": -0.51, "asymmetry": 0.44}, "B": {"Vzz_1e21_V_per_m2": 1.06, "asymmetry": 0.11, "Vzz_axis": "towards a neighbouring P", "isotope": "11B", "quadrupole_coupling_size_MHz": 1.04, "highest_NQR_line_MHz": 0.522}, "C1": {"Vzz_1e21_V_per_m2": 3.17, "asymmetry": 0.07}, "C2": {"Vzz_1e21_V_per_m2": -0.93, "asymmetry": 0.84}, "C3": {"Vzz_1e21_V_per_m2": -1.61, "asymmetry": 0.93}, "C4": {"Vzz_1e21_V_per_m2": 2.95, "asymmetry": 0.21}, "C5": {"Vzz_1e21_V_per_m2": 3.23, "asymmetry": 0.3}, "C6": {"Vzz_1e21_V_per_m2": 3.17, "asymmetry": 0.11}, "C7": {"Vzz_1e21_V_per_m2": -1.04, "asymmetry": 0.93}, "C8": {"Vzz_1e21_V_per_m2": -1.6, "asymmetry": 0.94}, "C9": {"Vzz_1e21_V_per_m2": 0.75, "asymmetry": 0.85}, "C10": {"Vzz_1e21_V_per_m2": -1.61, "asymmetry": 0.95}, "C11": {"Vzz_1e21_V_per_m2": 3.12, "asymmetry": 0.1}, "C12": {"Vzz_1e21_V_per_m2": 3.07, "asymmetry": 0.13}, "P": {"Vzz_1e21_V_per_m2": -7.53, "asymmetry": 0.02}, "H1": {"Vzz_1e21_V_per_m2": 2.91, "asymmetry": 0.05, "isotope": "2H", "quadrupole_coupling_size_MHz": 0.201, "highest_NQR_line_MHz": 0.153}, "H2": {"Vzz_1e21_V_per_m2": 1.91, "asymmetry": 0.01, "isotope": "2H", "quadrupole_coupling_size_MHz": 0.132, "highest_NQR_line_MHz": 0.099}, "H3": {"Vzz_1e21_V_per_m2": 2.82, "asymmetry": 0.07, "isotope": "2H", "quadrupole_coupling_size_MHz": 0.195, "highest_NQR_line_MHz": 0.15}, "H4": {"Vzz_1e21_V_per_m2": 2.66, "asymmetry": 0.02, "isotope": "2H", "quadrupole_coupling_size_MHz": 0.184, "highest_NQR_line_MHz": 0.139}, "H5": {"Vzz_1e21_V_per_m2": 2.77, "asymmetry": 0.04, "isotope": "2H", "quadrupole_coupling_size_MHz": 0.191, "highest_NQR_line_MHz": 0.145}, "H6": {"Vzz_1e21_V_per_m2": 1.93, "asymmetry": 0.02, "isotope": "2H", "quadrupole_coupling_size_MHz": 0.133, "highest_NQR_line_MHz": 0.101}, "H7": {"Vzz_1e21_V_per_m2": 2.79, "asymmetry": 0.05, "isotope": "2H", "quadrupole_coupling_size_MHz": 0.193, "highest_NQR_line_MHz": 0.147}, "H8": {"Vzz_1e21_V_per_m2": 2.76, "asymmetry": 0.03, "isotope": "2H", "quadrupole_coupling_size_MHz": 0.191, "highest_NQR_line_MHz": 0.145}, "H9": {"Vzz_1e21_V_per_m2": 2.67, "asymmetry": 0.03, "isotope": "2H", "quadrupole_coupling_size_MHz": 0.185, "highest_NQR_line_MHz": 0.14}, "H10": {"Vzz_1e21_V_per_m2": 2.79, "asymmetry": 0.05, "isotope": "2H", "quadrupole_coupling_size_MHz": 0.193, "highest_NQR_line_MHz": 0.147}, "H11": {"Vzz_1e21_V_per_m2": 2.79, "asymmetry": 0.06, "isotope": "2H", "quadrupole_coupling_size_MHz": 0.193, "highest_NQR_line_MHz": 0.148}, "H12": {"Vzz_1e21_V_per_m2": 2.76, "asymmetry": 0.04, "isotope": "2H", "quadrupole_coupling_size_MHz": 0.19, "highest_NQR_line_MHz": 0.145}, "H13": {"Vzz_1e21_V_per_m2": 1.91, "asymmetry": 0.02, "isotope": "2H", "quadrupole_coupling_size_MHz": 0.132, "highest_NQR_line_MHz": 0.1}, "H14": {"Vzz_1e21_V_per_m2": 2.83, "asymmetry": 0.05, "isotope": "2H", "quadrupole_coupling_size_MHz": 0.196, "highest_NQR_line_MHz": 0.149}, "H15": {"Vzz_1e21_V_per_m2": 2.79, "asymmetry": 0.02, "isotope": "2H", "quadrupole_coupling_size_MHz": 0.193, "highest_NQR_line_MHz": 0.146}, "H16": {"Vzz_1e21_V_per_m2": 2.83, "asymmetry": 0.06, "isotope": "2H", "quadrupole_coupling_size_MHz": 0.196, "highest_NQR_line_MHz": 0.15}, "H17": {"Vzz_1e21_V_per_m2": 2.88, "asymmetry": 0.06, "isotope": "2H", "quadrupole_coupling_size_MHz": 0.199, "highest_NQR_line_MHz": 0.152}, "H18": {"Vzz_1e21_V_per_m2": 2.84, "asymmetry": 0.07, "isotope": "2H", "quadrupole_coupling_size_MHz": 0.196, "highest_NQR_line_MHz": 0.15}, "H19": {"Vzz_1e21_V_per_m2": 2.81, "asymmetry": 0.06, "isotope": "2H", "quadrupole_coupling_size_MHz": 0.194, "highest_NQR_line_MHz": 0.149}, "H20": {"Vzz_1e21_V_per_m2": 2.77, "asymmetry": 0.03, "isotope": "2H", "quadrupole_coupling_size_MHz": 0.192, "highest_NQR_line_MHz": 0.145}}}, "structure": {"cell": {"a": 6.239, "b": 7.395, "c": 13.679, "beta": 97.56}, "sites": [["Si", "2a", 0.2116, 0.0017, 0.2065], ["B", "2a", 0.1797, 0.968, 0.5658], ["C", "2a", 0.0584, 0.9464, 0.0023], ["C", "2a", 0.0692, 0.4566, 0.6502], ["C", "2a", 0.0696, 0.5189, 0.7584], ["C", "2a", 0.0741, 0.9528, 0.9019], ["C", "2a", 0.2259, 0.0124, 0.0715], ["C", "2a", 0.2582, 0.0231, 0.8684], ["C", "2a", 0.3029, 0.1961, 0.3837], ["C", "2a", 0.3235, 0.787, 0.268], ["C", "2a", 0.3573, 0.8106, 0.3815], ["C", "2a", 0.3704, 0.1847, 0.2787], ["C", "2a", 0.4094, 0.0841, 0.0364], ["C", "2a", 0.4265, 0.0884, 0.9361], ["P", "2a", 0.1909, 0.9865, 0.4271], ["H", "2a", 0.0578, 0.4018, 0.1503], ["H", "2a", 0.0243, 0.054, 0.5842], ["H", "2a", 0.0862, 0.3891, 0.9735], ["H", "2a", 0.1056, 0.3123, 0.6464], ["H", "2a", 0.1223, 0.6601, 0.766], ["H", "2a", 0.1582, 0.8076, 0.5798], ["H", "2a", 0.1869, 0.4391, 0.807], ["H", "2a", 0.1899, 0.5292, 0.6143], ["H", "2a", 0.1793, 0.2996, 0.3875], ["H", "2a", 0.2101, 0.676, 0.2474], ["H", "2a", 0.27, 0.0256, 0.7898], ["H", "2a", 0.3239, 0.6849, 0.4187], ["H", "2a", 0.3493, 0.0239, 0.6083], ["H", "2a", 0.3527, 0.3177, 0.2436], ["H", "2a", 0.441, 0.2336, 0.4373], ["H", "2a", 0.477, 0.7482, 0.2437], ["H", "2a", 0.4285, 0.6433, 0.0885], ["H", "2a", 0.4585, 0.6383, 0.9122], ["H", "2a", 0.4572, 0.6531, 0.7158], ["H", "2a", 0.5254, 0.8455, 0.4073]], "relaxed_in": "r²SCAN+rVV10", "starting_structure": "a measured one from the Crystallography Open Database"}, "ground_state": {"method": "r²SCAN+rVV10", "program": "dft", "energy_above_hull_meV_per_atom": 135, "magnetic_order": "none"}, "notes_on_the_results": {"notes": ["Among the atoms of B, Vzz lies along 2 different directions.", "By Löwdin's projections, B's p orbital along the axis of Vzz holds 0.83 electrons, and the two across it 1.01 each on average. These counts move charge from anions to cations, so they compare only between sites with like neighbours, and to about 0.03 electron. In our tests an imbalance of under 0.2 electron followed the gradient poorly.", "Where the asymmetry is near 1, Vzz's sign and axis say little.", "The remaining notes are on the crystal's structure and ground state.", "Its volume ends 5% smaller than in the measured structure from which it began. The calculation leaves out thermal and zero-point expansion."]}, "run_times": {"this_property": ["r²SCAN+rVV10 single point with electric field gradients (70 atoms, 72 k-points): 24 s on 16 vCPUs (AMD EPYC).", "r²SCAN+rVV10 single point (70 atoms, 72 k-points): 46 s on 16 vCPUs (AMD EPYC).", "Together these used 19 vCPU-minutes."]}}